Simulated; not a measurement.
{"formula": "MgTi4", "space_group": "Immm", "property": "magnetic ground state among collinear orders", "method": {"name": "r²SCAN", "program": "dft", "known_error": "On metals with no moment on V to Ni or in an f shell in our tests, it told rightly whether a magnet has a net moment or is an antiferromagnet in 4 of 7, gave moments to 7 of 18 that have no magnetic order, and made weak magnets' moments several times too large. Its competing phases and elements may have used any of our builds. Put on one zero, their energies agreed within 0.13 meV per atom in nine of ten, but about one magnetic run in fifty ended in another state."}, "notes": ["The moments are spins alone, and a site's is that within a sphere whose radius is about 0.4 of its atom's shortest bond.", "A label such as Ti1 counts that element's sites, in the structure's order.", "r²SCAN can give a metal moments that are too large, or that the real one lacks, and can choose the wrong order."], "caution": "Some of these results are doubtful; see the notes after them.", "structure": {"cell": {"a": 2.966, "b": 4.196, "c": 14.813}, "sites": [["Mg", "2a", 0, 0, 0], ["Ti", "4i", 0, 0, 0.2039], ["Ti", "4i", 0, 0, 0.3911]], "relaxed_in": "r²SCAN", "starting_structure": "a calculated one from the Alexandria database"}, "values": {"magnetic_order": "antiferromagnetic", "kind_of_order_is_decided_in_this_method": true, "net_moment_μB_per_formula_unit": 0.0, "site_moments_μB": {"Ti1": [0.06, -0.06], "Ti2": [1.07, -1.07]}, "list_of_orders": [{"order": "the ground state's order (spins opposed in all of the Ti2–Ti2 pairs at 2.92 Å and none at 3.14 Å)", "energy_meV_per_magnetic_atom": -23}, {"order": "spins opposed in all of the Ti2–Ti2 pairs at 2.92 Å and all at 3.14 Å", "energy_meV_per_magnetic_atom": -0.8}, {"order": "parallel spins (0.2 to 0.7 μB on Ti)", "energy_meV_per_magnetic_atom": 0}, {"order": "spins opposed in all of the Ti1–Ti2 pairs at 2.74 Å, none of the Ti1–Ti1 pairs at 2.88 Å, none of the Ti2–Ti2 pairs at 2.92 Å and all at 3.14 Å (0.2 to 0.7 μB on Ti)", "energy_meV_per_magnetic_atom": 4.5}]}, "ground_state": {"method": "r²SCAN", "program": "dft", "energy_above_hull_meV_per_atom": 95}, "notes_on_the_results": {"notes": ["By their coarse meshes of k-points, the list's energies can be several meV off.", "Spins are opposed in all of the Ti2–Ti2 pairs at 2.97 Å and in none at 3.22 Å. The spins form alternating (110) layers, 2.4 Å apart.", "This is the lowest state found from 11 collinear starts. The list's distances and energies, per magnetic atom, are from rougher runs with fewer k-points, on the structure relaxed from parallel spins. With the two compared states relaxed and with the full k-points, this state lies 35 meV per magnetic atom below parallel spins. The list leaves out further states, from +7.7 up. The atoms that count as magnetic here are half of the Ti."]}}